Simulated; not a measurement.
{"formula": "Zn2Ga", "space_group": "Pnma", "property": "orbital make-up of the electronic states", "method": {"name": "r²SCAN, with Löwdin's projections of the states", "program": "our DFT code", "known_error": "In our tests on 61 crystals, our DFT code and VASP agreed within 0.05 eV on a centre and 1 point on a share nine times in ten, but another choice of orbitals often changes a share by 10 to 60% of itself, and typically moves a centre by 0.1 eV, or by 0.3 for an early metal's d and 0.7 for a metal's p."}, "notes": ["Our DFT code projects the states on free atoms' orbitals, made orthogonal by Löwdin's method, and our own script averages over energy, so counts and shares are approximate.", "A shell's centre is the mean energy of the middle 80% of its filled states, over all its element's atoms, and its marks are the means around their 10% and 90% points. Its count includes its share of the bonds, so a formally empty shell has one too.", "In our tests against measurement (in arXiv:1505.05245 and arXiv:2007.11150), r²SCAN put the d states of Zn and Cd 1.6 to 3.2 eV too high.", "Energies are from the Fermi level, and states are counted down to −17 eV. A shell may have gaps between its marks, so its centre is a mean and needn't be a level. Weight in a distant band can pull a mark far out, and the centre too.", "Densities of states are of both spins, and are converged to about 5%, except beside narrow peaks and in dips. Those at the Fermi level are averaged over about 0.1 eV, so beside a steep edge they take in its tail.", "The rest of the states lies in shells that aren't named, such as most elements' outer s, or in no orbital, as between the atoms. Most metals' empty p shells aren't projected on, so their neighbours' counts and shares take in part of that weight."], "caution": "The crystal's structure or ground state is in some doubt; see the notes after the results.", "values": {"filled_shells": {"Zn 3d": {"electrons_per_atom": 10.0, "centre_eV": -7.9, "lower_mark_eV": -8.4, "upper_mark_eV": -7.4}, "Ga 4s": {"electrons_per_atom": 1.6, "centre_eV": -6.45, "lower_mark_eV": -9.9, "upper_mark_eV": -2.1}, "Ga 4p": {"electrons_per_atom": 3.0, "centre_eV": -3.69, "lower_mark_eV": -8.4, "upper_mark_eV": -0.7}}, "states_at_the_fermi_level_per_eV_per_atom": 0.23, "mean_states_per_eV_per_atom_in_ranges_from_the_fermi_level": {"−1.5 to 0 eV": 0.27, "−0.3 to 0 eV": 0.23, "0 to 0.3 eV": 0.24, "0 to 1.5 eV": 0.28}, "shares_at_the_fermi_level_percent": {"Ga 4p": 51, "Ga 4s": 9, "Zn 3d": 2, "the rest": 38}, "states_at_the_fermi_level_per_eV_per_atom_of_its_element": {"Zn 3d": 0.008, "Ga 4s": 0.064, "Ga 4p": 0.35}}, "structure": {"cell": {"a": 6.772, "b": 3.816, "c": 7.404}, "sites": [["Zn", "4c", 0.1073, 0.25, 0.0844], ["Zn", "4c", 0.119, 0.25, 0.7475], ["Ga", "4c", 0.1508, 0.25, 0.4172]], "relaxed_in": "r²SCAN", "starting_structure": "a calculated one from the Alexandria database"}, "ground_state": {"method": "r²SCAN", "program": "our DFT code", "energy_above_hull_meV_per_atom": 55, "magnetic_order": "none"}, "notes_on_the_results": {"notes": ["Within 1.5 eV of the Fermi level the density of states, per eV and atom and averaged over about 0.1 eV, is highest (0.36) at the upper end of that range. Within 1.5 eV of the Fermi level it is lowest (0.23) at −0.10 eV.", "The remaining notes are on the crystal's structure and ground state.", "The crystal's relaxation moved far from the starting structure."]}, "run_times": {"this_property": ["Our DFT code, r²SCAN single point with density of states (12 atoms, 270 k-points, 1,530-point k-mesh for the density of states): 27 s on 16 vCPUs (AMD EPYC)."]}}